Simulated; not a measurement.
{"formula": "Bi14Mo5O36", "space_group": "C2", "property": "piezoelectric response", "method": {"name": "r²SCAN, from the Berry phases and stresses of strained cells, the Born charges and the vibrations at Γ, at 0 K", "program": "dft", "known_error": "In our tests of r²SCAN on three crystals like wurtzite, d₃₃ was 2 to 20% from the measured one, and a soft crystal's coefficients, or those whose electrons' and atoms' parts largely cancel, can be much further off."}, "notes": ["The coefficients are the independent ones of one domain, in Voigt's notation, with x along a and y in the plane of a and b. e is for a held strain, and d for a free crystal. Both change sign in the inverted crystal.", "The values leave out spin–orbit coupling."], "structure": {"cell": {"a": 34.482, "b": 5.665, "c": 8.664, "beta": 99.48}, "sites": [["Bi", "4c", 0.0263, 0, 0.327], ["Bi", "4c", 0.0518, 0.5, 0.6067], ["Bi", "4c", 0.1049, 0.4772, 0.2676], ["Bi", "4c", 0.1301, 0.9735, 0.557], ["Bi", "4c", 0.1805, 0.0077, 0.2252], ["Bi", "4c", 0.2101, 0.5616, 0.5322], ["Bi", "4c", 0.2414, 0.0032, 0.8111], ["Mo", "2a", 0, 0.4906, 0], ["Mo", "4c", 0.0813, 0.9862, 0.94], ["Mo", "4c", 0.1611, 0.5157, 0.9007], ["O", "2b", 0, 0.2136, 0.5], ["O", "2b", 0, 0.7106, 0.5], ["O", "4c", 0.0137, 0.3199, 0.8451], ["O", "4c", 0.0393, 0.6707, 0.0896], ["O", "4c", 0.0451, 0.8552, 0.7942], ["O", "4c", 0.0683, 0.1389, 0.1049], ["O", "4c", 0.0733, 0.2666, 0.4287], ["O", "4c", 0.0764, 0.7555, 0.4466], ["O", "4c", 0.1052, 0.1895, 0.8351], ["O", "4c", 0.1181, 0.7768, 0.0165], ["O", "4c", 0.1282, 0.6139, 0.7291], ["O", "4c", 0.1497, 0.2128, 0.3777], ["O", "4c", 0.1525, 0.7272, 0.3924], ["O", "4c", 0.1559, 0.3711, 0.0839], ["O", "4c", 0.1918, 0.3157, 0.819], ["O", "4c", 0.195, 0.7467, 0.9577], ["O", "4c", 0.198, 0.9095, 0.6251], ["O", "4c", 0.2317, 0.7313, 0.3422], ["O", "4c", 0.2329, 0.2142, 0.3064]], "relaxed_in": "r²SCAN", "starting_structure": "a calculated one from the Materials Project"}, "values": {"largest_longitudinal_e_C_per_m2": 0.93, "largest_longitudinal_d_pC_per_N": 7.6, "largest_shear_d_pC_per_N": 10.2, "size_of_hydrostatic_d_pC_per_N": 9.3, "largest_longitudinal_g_mV_m_per_N": 20.3, "largest_thickness_coupling_k2_percent": 1.9, "largest_shear_thickness_coupling_k2_percent": 0.9, "largest_clamped_film_e31f_C_per_m2": 0.52, "largest_harvesting_figure_GPa": 0.88, "e_C_per_m2": {"e14": 0.32, "e16": 0.19, "e21": 0.68, "e22": 0.93, "e23": 0.35, "e25": -0.04, "e34": -0.1, "e36": -0.02}, "d_pC_per_N": {"d14": 7.4, "d16": 7.8, "d21": 4.2, "d22": 7.5, "d23": -2.4, "d25": -2.4, "d34": -2.4, "d36": -0.8}, "elastic_constants_GPa": {"C11": 132, "C12": 38.1, "C13": 56.4, "C22": 121, "C23": 54.0, "C33": 117, "C44": 40.7, "C55": 36.8, "C66": 21.8, "C15": 7.1, "C25": 3.0, "C35": 2.4, "C46": 2.6}}, "ground_state": {"method": "r²SCAN", "program": "dft", "energy_above_hull_meV_per_atom": 1, "magnetic_order": "none"}, "notes_on_the_results": {"notes": ["The longitudinal e is largest in size along b, at +0.93 C/m². Of that, −0.06 comes from the electrons with the atoms held, and +0.99 from the atoms' shifts.", "A plate's most nearly longitudinal thickness vibration has a coupling k² of up to 1.9%, with the plate's normal along b. Along it, the static permittivity with the cell held is 41.0, and the stiffness against stretching is 121 GPa. A shear thickness vibration's k² is up to 0.9%, with the normal along (x, y, z) = (−0.46, 0.74, 0.50). Its motion is along (x, y, z) = (0.57, −0.30, 0.77), with an e of 0.32 C/m² in size and a stiffness at zero field of 31.3 GPa. The static permittivity along that normal is 38.7.", "In a film that its substrate holds in the plane, the transverse coefficient e₃₁,f, which is the charge on its faces for a stretch in the plane, is up to 0.52 C/m² in size, with the film's normal along (x, y, z) = (−0.46, −0.46, 0.75). With that normal, e₃₁,f is −0.52 C/m² for a stretch along (x, y, z) = (0.16, 0.79, 0.59), against −0.09 for one across that. Of the −0.52, +0.05 comes from the electrons with the atoms held, and −0.57 from the atoms' shifts. The harvesting figure e₃₁,f²/ε is up to 0.88 GPa, with the normal along (x, y, z) = (−0.36, 0.49, 0.79), where e₃₁,f is 0.51 C/m² in size and the film's relative permittivity is 33.8.", "In size, the largest longitudinal d is 7.6 pC/N, along (x, y, z) = (0.37, 0.93, 0.04). The largest voltage coefficient g of a plate with electrodes on its faces, which is d over the free crystal's permittivity, both along its normal, is 20.3 mV m/N, along (x, y, z) = (0.34, 0.94, 0.06). The largest shear coefficient of any cut is 10.2 pC/N in size, with the field along (x, y, z) = (−0.88, 0.00, 0.48), and the shear in the plane normal to the field. The hydrostatic coefficient, which is the polarisation that an equal pressure on all sides gives, is 9.3 pC/N in size. For a field along the polar axis, in whichever sense gives the larger result, the least of the three principal strain coefficients is −2.6 pC/N.", "The remaining notes are on the crystal's structure and ground state.", "Without spin–orbit coupling, a wide gap in r²SCAN of an oxide of Bi is typically within about 10% of the measured edge of absorption."]}, "run_times": {"this_property": ["r²SCAN DFPT Γ-point phonons, permittivity and Born charges with their ground state (55 atoms, 25 k-points, further k-points of its own for the field's response): 16 min on 16 vCPUs (AMD EPYC).", "r²SCAN single point with Berry-phase polarisation, 9 runs (55 atoms, 75 k-points): 7.0 to 12 min each on 16 vCPUs (AMD EPYC), summing to 85 min.", "Together these used 27 vCPU-hours."]}}